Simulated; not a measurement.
{"formula": "NaBeSb", "space_group": "P6_3/mmc", "property": "lattice thermal conductivity", "of": {"temperature_K": 300}, "method": {"name": "the phonons' Boltzmann equation with three-phonon, four-phonon and isotope scattering, and wave-like tunnelling between branches, on forces from r²SCAN", "program": "Our DFT code, phono3py 4.13 and FourPhonon 1.3, with our own scripts for the force constants", "known_error": "In our test of r²SCAN near 300 K on 44 crystals that are bonded in three dimensions, it lay typically 13% above single crystals' measured values and 50% above polycrystals', and one in ten was off by a factor of 2."}, "notes": ["The conductivity is a mean over directions, for the perfect lattice as it is at 0 K, whether or not that survives to this temperature.", "The force constants were fitted to the forces in 92 randomly displaced supercells, with Born charges found by perturbation theory in our DFT code with r²SCAN.", "The strongest bonds set the cubic forces' share, which says little of a loosely held atom.", "The carriers' medians are weighted by the heat that each mode carries, and that of the free path needn't be the product of the other two. These medians follow whichever modes still carry the heat, so more scattering can raise them.", "The carriers' speed along a direction is only its part that way, and the figures that name no direction are of the mean.", "Branches are counted from the lowest at each wavevector.", "The phonons' mesh has 2,023 wavevectors, and a listed mode's share of the heat is that of all its equivalent wavevectors together. The modes nearest Γ also stand for the longer waves that the mesh misses, so their shares, and those of the lowest frequencies, depend on the mesh. The four-phonon rates are sampled at random, so the lifetime and share of a mode that is scattered mostly that way can be far off.", "Tunnelling between branches is in the conductivity, and is left out of the shares of the heat and of the medians.", "The grains' walls are taken to scatter every phonon. The values by axis within one grain have the bulk crystal's tunnelling.", "Wavevectors q are in the reciprocal axes of the conventional cell.", "The values leave out spin–orbit coupling.", "The remaining notes are on the crystal's structure and ground state.", "The gap in r²SCAN is typically 20 to 30% too narrow, by our tests.", "With spin–orbit coupling a gap in r²SCAN is usually too narrow, so it needn't be nearer the real one than the gap without."], "caution": "The crystal's structure or ground state is in some doubt; see the notes after the results.", "values": {"conductivity_W_per_m_K": 6.8, "conductivity_by_axis_W_per_m_K": {"a": 9.5, "b": 9.5, "c": 1.4}, "isotopically_pure_conductivity_W_per_m_K": 6.9, "conductivity_in_100_nm_grains_W_per_m_K": 4.7, "conductivity_by_axis_within_one_100_nm_grain_W_per_m_K": {"a": 6.5, "b": 6.5, "c": 1.0}, "frequency_below_which_heat_is_carried_in_100_nm_grains_cm-1": {"50%": 87, "90%": 251}, "percent_of_heat_by_the_lowest_three_branches_in_100_nm_grains": 40, "lattice_thermal_diffusivity_mm2_per_s": 4.3, "isochoric_heat_capacity_MJ_per_m3_K": 1.58, "heat_carriers": {"median_free_path_nm": 34, "median_speed_km_per_s": 2.6, "median_lifetime_ps": 12, "percent_of_heat_capacity_that_carries_half_the_heat": 3.0}, "heat_carriers_along_the_best_direction": {"median_speed_km_per_s": 2.3, "median_lifetime_ps": 12, "percent_of_heat_capacity_that_carries_half_the_heat": 1.8}, "heat_carriers_along_the_worst_direction": {"median_speed_km_per_s": 1.7, "median_lifetime_ps": 11, "percent_of_heat_capacity_that_carries_half_the_heat": 0.53}, "frequency_below_which_heat_is_carried_cm-1": {"50%": 81, "90%": 134}, "percent_of_heat_by_frequency_cm-1": {"0 to 50": 23, "50 to 100": 58, "100 to 150": 9, "150 to 200": 2, "200 to 250": 1, "250 to 300": 3, "over 300": 4}, "percent_of_heat_by_branch": {"1": 4, "2": 12, "3": 31, "4": 19, "5": 13, "6": 8, "7 to 18": 12}, "modes_that_carry_the_most_heat": [{"branch": 3, "at": "q = (1/17, 0, 0)", "equivalent_wavevectors": 6, "frequency_cm-1": 32, "speed_km_per_s": 5.7, "lifetime_ps": 75, "percent_of_heat": 5.8}, {"branch": 3, "at": "q = (1/17, 0, 1/7)", "equivalent_wavevectors": 12, "frequency_cm-1": 34, "speed_km_per_s": 5.4, "lifetime_ps": 22, "percent_of_heat": 2.6}, {"branch": 3, "at": "q = (1/17, 1/17, 0)", "equivalent_wavevectors": 6, "frequency_cm-1": 54, "speed_km_per_s": 5.3, "lifetime_ps": 43, "percent_of_heat": 2.1}, {"branch": 2, "at": "q = (1/17, 0, 0)", "equivalent_wavevectors": 6, "frequency_cm-1": 19, "speed_km_per_s": 3.4, "lifetime_ps": 74, "percent_of_heat": 2.1}, {"branch": 3, "at": "q = (1/17, 1/17, 1/7)", "equivalent_wavevectors": 12, "frequency_cm-1": 55, "speed_km_per_s": 5.2, "lifetime_ps": 23, "percent_of_heat": 2.0}, {"branch": 4, "at": "q = (2/17, 0, 1/7)", "equivalent_wavevectors": 12, "frequency_cm-1": 63, "speed_km_per_s": 5.2, "lifetime_ps": 16, "percent_of_heat": 1.4}, {"branch": 2, "at": "q = (2/17, 1/17, 1/7)", "equivalent_wavevectors": 24, "frequency_cm-1": 50, "speed_km_per_s": 3.0, "lifetime_ps": 24, "percent_of_heat": 1.3}, {"branch": 5, "at": "q = (2/17, 1/17, 1/7)", "equivalent_wavevectors": 24, "frequency_cm-1": 79, "speed_km_per_s": 4.7, "lifetime_ps": 10.0, "percent_of_heat": 1.3}], "heat_capacity_weighted_anharmonic_linewidth_percent_of_frequency": 2.2, "cubic_forces_at_classical_thermal_displacements_percent_of_harmonic": 19, "four_phonon_percent_of_heat_carrying_phonons_scattering": 26, "tunnelling_percent_of_conductivity": 1}, "structure": {"cell": {"a": 4.153, "c": 9.283}, "sites": [["Na", "2a", 0, 0, 0], ["Be", "2c", "1/3", "2/3", 0.25], ["Sb", "2d", "1/3", "2/3", 0.75]], "relaxed_in": "r²SCAN", "starting_structure": "a measured one from the Crystallography Open Database"}, "ground_state": {"method": "r²SCAN", "program": "our DFT code", "energy_above_hull_meV_per_atom": 3, "magnetic_order": "none"}, "notes_on_the_results": {"notes": ["The conductivity would be 54% higher without four-phonon scattering, and 1% lower in the relaxation-time approximation. The rise without four-phonon scattering is more than those collisions' share suggests, partly since it rests on modes with little other scattering, which are sampled coarsely.", "Our own correction for the longest sound waves, which phono3py's mesh samples poorly, gives 6% of the conductivity.", "By the fitted force constants, the lowest optical mode at Γ is 49 cm⁻¹, moving the atoms mostly perpendicular to c, with 93% of its kinetic energy on Sb; and the lowest mode of the waves that double the cell, at A, is 33 cm⁻¹, moving the atoms mostly perpendicular to c, with 84% of its kinetic energy on Sb. Under 40 cm⁻¹ the fit can be off by tens of cm⁻¹, and can hide a weak instability.", "A separate calculation of its harmonic spectrum, by frozen waves, found no imaginary mode at its own wavevectors.", "The remaining notes are on the crystal's structure and ground state.", "Only estimates put some other structures of this formula higher, so one may still be lower. They rest partly on a stored DFT result in VASP's r²SCAN+D3, shifted by a fit to the scale of our DFT code's r²SCAN, and partly on a structure that a learned potential relaxed, and DFT didn't."]}, "run_times": {"this_property": ["Drawing of randomly displaced supercells: 2 s on 4 vCPUs (AMD EPYC).", "Our DFT code, r²SCAN single point, 90 runs: from 10 s (18 atoms, 16 k-points) to 31 s (30 atoms, 12 k-points) on 4 vCPUs (AMD EPYC), summing to 27 min.", "Our DFT code, r²SCAN single point, 6 runs: from 8 s (30 atoms, 16 k-points) to 16 s (30 atoms, 36 k-points) on 16 vCPUs (AMD EPYC), summing to 69 s.", "Our DFT code, r²SCAN DFPT permittivity and Born charges with their ground state (6 atoms, 147 k-points, 605-point k-mesh for the density and further k-points of its own for the field's response): 49 s on 4 vCPUs (AMD EPYC).", "phono3py and FourPhonon, phonon Boltzmann transport with three-phonon scattering and randomly sampled four-phonon processes, after a fit of force constants to given forces (6 atoms, 2,023 three-phonon q-points): 2.3 min on 16 vCPUs (Intel Xeon).", "Together these used 2.8 vCPU-hours."]}}